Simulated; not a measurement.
{"material": "P4/mmm TiAlN₂(001) [rock salt (100)] on P4₂/n Zr₃Si(100)", "family": "joints between two conductors", "design": {"substrate": "Zr3Si", "film": "TiAlN2", "fit": 1}, "method": "One abrupt interface between two stoichiometric slabs in vacuum, at 0 K, with the film strained to the substrate. Indices are on the axes of each space group's standard setting. Each crystal was relaxed beforehand in r²SCAN+rVV10 in VASP. The learned potential PET-MAD ranked its faces and endings, and with D3 chose the arrangement, and but for magnetic metals and some other magnets set the film's thinning and inner displacements and each slab's far face, which DFT holds as they are. r²SCAN+rVV10 in our DFT code (PAW, 480 eV, dipole correction) relaxed up to 6 Å on each side of the interface, and the same atoms of each slab alone, for up to three pairs of endings. The values are those of the pair with the highest work of separation less the cost of its two cuts, which is the potential's less what the bare slabs gain in DFT.", "check_against_measurements": {"summary": "The works were compared with published values for 30 pairs. The 6 pairs of solid elements, whose values rest on estimated surface energies, were 0.27 J/m² off (root mean square), but the 24 of a metal on a carbide, nitride or boride, mostly measured as liquid drops and then raised by 28% (the median by which the solid metals' calculated surface energies exceed their liquids' measured surface tensions), were 1.3 J/m² too high on average, and their differences hardly beat predicting none (1.15 against 1.26 J/m²). The work functions of 41 faces, nearly all of elements, were 0.31 eV off, and 0.11 eV too low on average. Works between other compounds, and the distance, are unchecked. About a fifth of the library was added after this comparison: most of its magnets, ordered alloys and semimetals, every crystal of over 24 atoms, and those with Pr, Nd or a noble gas.", "properties": {"work of separation": {"bar": "missed, with an error in a change of 1.18 J/m², against a bar of 0.45 and 1.44 for predicting no change", "least_change_taken_as_resolved": "1.45 J/m²"}, "contact potential": {"bar": "missed, with an error in a change of 0.41 eV, against a bar of 0.30 and 0.82 for predicting no change", "least_change_taken_as_resolved": "0.45 eV"}}}, "warnings": ["Under this face, TiAlN₂'s ordered cell has planes with unlike shares of Al and Ti, where a random alloy's are alike. So its bare levels and the values belong to this ordering and ending, and needn't be the alloy's.", "Only those faces of Zr₃Si that have small cells were tried, so it may have one of lower energy.", "TiAlN₂ is a small ordered cell, which stands for a crystal whose mixed atoms are usually disordered.", "Nothing tests how far the two crystals would react in time, or whether this interface could be grown. Other faces, endings or oxygen contents can give very different values."], "caution": "Some of these results are doubtful; see the notes after them.", "substrate": {"formula": "Zr3Si", "space_group": "P4_2/n", "lattice_lengths_A": [11.0, 11.0, 5.432], "face": "(100)", "cells_in_the_ending": 1, "outer_planes_before_relaxing": "Zr₂, Zr at 0.6 Å, ZrSi at 1.2 Å, Zr at 1.5 Å", "on_the_relaxed_bare_face": "each element's outermost atom lies at a depth of 0.0 Å for Zr and 1.1 Å for Si", "bare_work_function_eV": 3.44}, "film": {"formula": "TiAlN2", "space_group": "P4/mmm", "lattice_lengths_A": [2.923, 2.923, 4.207], "face": "(001)", "cells_in_the_ending": 1, "outer_planes_before_relaxing": "TiN, AlN at 2.1 Å", "on_the_relaxed_bare_face": "each element's outermost atom lies at a depth of 0.0 Å for N, 0.0 Å for Ti and 2.0 Å for Al", "note": "The lattice lengths are the unstrained crystal's, and the bare levels the strained film's.", "bare_work_function_eV": 1.79}, "fit": "13 cells of TiAlN₂(001) on 2 of Zr₃Si(100), with [2-30] along [001], in 119.5 Å² and 252 atoms; the film is strained by +4.4% and +3.1% in the plane and −2.1% along its normal", "values": {"work_of_separation_J_per_m2": 2.82, "shortest_distance_across_A": 2.2, "contact_potential_eV": -1.65}, "standard_errors": {"work_of_separation_J_per_m2": 0.02, "contact_potential_eV": 0.58, "shortest_distance_across_A": 0.04}, "definitions": {"work_of_separation_J_per_m2": "The energy to part the interface into two relaxed slabs, with the film still strained.", "shortest_distance_across_A": "The shortest distance between an atom of the substrate and one of the film.", "contact_potential_eV": "The film's work function less the substrate's, on the bare faces that join.", "standard_errors": "Rough allowances for tied endings, a field in a slab, charge in r²SCAN's bands or a semimetal's gap on the k-mesh. They aren't statistical, and leave out the method's own error."}, "search": ["the learned potential PET-MAD, with D3's dispersion, relaxed 96 placings of 6 pairs of endings, and has a work of separation of 2.77 J/m² for this one", "Zr₃Si ends, before relaxing and in one cell of its face, in Zr₂, Zr at 0.6 Å, ZrSi at 1.2 Å, Zr at 1.5 Å", "TiAlN₂ ends, before relaxing and in one cell of its face, in TiN, AlN at 2.1 Å", "TiAlN₂'s indices are on its ordered cell's axes, and its (001) is the (100) face of its parent rock salt"], "other_endings": ["in the same DFT with TiAlN₂ ending in AlN, TiN at 2.1 Å, which ranks 0.04 J/m² behind: contact potential −0.49 eV and work of separation 2.78 J/m², with a bare work function of 2.95 eV for TiAlN₂ and N–Zr nearest across (its joined cell's furthest atom, of Al, moved 1.46 Å; less sure, for a rearranged joined cell and the start of a reaction or of mixing)", "in the same DFT with Zr₃Si ending in ZrSi, Zr₂ at 0.7 Å, Zr at 1.2 Å, ZrSi at 1.8 Å and TiAlN₂ ending in AlN, TiN at 2.1 Å, which ranks 0.24 J/m² behind: contact potential −0.63 eV and work of separation 2.55 J/m², with a bare work function of 3.58 eV for Zr₃Si, a bare work function of 2.95 eV for TiAlN₂ and N–Si nearest across (its joined cell's furthest atom, of Al, moved 1.07 Å; less sure, for the start of a reaction or of mixing)", "another pair of endings ties with the first, in this ranking or in the potential's alone, so its values could have come first"], "bonding": "shortest distance across 2.20 Å (N–Zr, the film's atom first); contacts within 1.17 times their covalent radii and 0.7 Å of both atoms' shortest: N–Zr 8.4 per nm² at 2.20–2.62 Å, Ti–Si 1.7 per nm² at 2.66–2.79 Å, Ti–Zr 15.1 per nm² at 2.73–3.56 Å", "structure": {"cell_A": [[10.865, 0.0, 0.0], [0.0, 11.0, 0.0], [0.0, 0.0, 40.96]], "symbols": "Si Zr Zr Si Zr Zr Zr Zr Si Zr Zr Si Zr Zr Zr Zr Si Zr Zr Si Zr Zr Zr Zr Si Zr Zr Si Zr Zr Zr Zr Si Zr Zr Si Zr Zr Zr Zr Si Zr Zr Si Zr Zr Zr Zr Si Zr Zr Si Zr Zr Zr Zr Si Zr Zr Si Zr Zr Zr Zr Si Zr Zr Si Zr Zr Zr Zr Si Zr Zr Si Zr Zr Zr Zr Si Zr Zr Si Zr Zr Zr Zr Si Zr Zr Si Zr Zr Zr Zr Al N Ti N Al N Ti N Al N Ti N Al N Ti N Al N Ti N Al N Ti N Al N Ti N Al N Ti N Al N Ti N Al N Ti N Al N Ti N Al N Ti N Al N Ti N Al N Ti N Al N Ti N Al N Ti N Al N Ti N Al N Ti N Al N Ti N Al N Ti N Al N Ti N Al N Ti N Al N Ti N Al N Ti N Al N Ti N Al N Ti N Al N Ti N Al N Ti N Al N Ti N Al N Ti N Al N Ti N Al N Ti N Al N Ti N Al N Ti N Al N Ti N Al N Ti N Al N Ti N Al N Ti N Al N Ti N", "substrate_atoms": 96, "positions_from_the_learned_potential_A": [[1.33, 7.86, 6.63], [3.99, 7.13, 6.74], [3.99, 3.97, 7.29], [1.16, 3.21, 7.35], [2.57, 9.92, 7.91], [5.33, 0.92, 8.22], [1.45, 5.74, 8.31], [5.35, 8.62, 8.91], [4.23, 5.94, 9.14], [2.68, 2.0, 9.27], [0.02, 3.49, 10.02], [3.89, 10.56, 10.17], [2.73, 7.89, 10.38], [1.23, 10.7, 10.86], [2.86, 4.6, 11.2], [0.15, 6.67, 11.5], [1.56, 2.26, 11.93], [4.23, 1.52, 12.1], [4.23, 9.48, 12.7], [1.56, 8.74, 12.86], [0.18, 4.31, 13.3], [2.9, 6.41, 13.59], [1.21, 0.3, 13.92], [2.77, 3.12, 14.37], [3.87, 0.46, 14.66], [0.05, 7.47, 14.78], [2.66, 9.03, 15.52], [4.28, 5.04, 15.64], [5.38, 2.38, 15.93], [1.51, 5.2, 16.38], [5.25, 10.1, 16.71], [2.54, 1.19, 16.99], [1.21, 7.77, 17.41], [3.96, 6.98, 17.63], [3.94, 3.97, 18.3], [1.21, 3.22, 18.37], [2.63, 9.8, 18.84], [5.26, 0.9, 19.14], [1.45, 5.8, 19.34], [5.36, 8.66, 19.89], [4.2, 5.89, 20.27], [2.61, 1.91, 20.38], [10.56, 2.52, 21.59], [3.85, 10.53, 21.25], [2.75, 7.9, 21.66], [1.13, 10.6, 21.78], [2.43, 4.38, 21.93], [0.17, 6.25, 22.0], [6.76, 7.86, 6.63], [9.42, 7.13, 6.74], [9.42, 3.97, 7.29], [6.59, 3.21, 7.35], [8.0, 9.92, 7.91], [10.76, 0.92, 8.22], [6.89, 5.74, 8.31], [10.78, 8.62, 8.91], [9.66, 5.94, 9.14], [8.11, 2.0, 9.27], [5.46, 3.49, 10.02], [9.32, 10.56, 10.17], [8.16, 7.89, 10.38], [6.66, 10.7, 10.86], [8.3, 4.6, 11.2], [5.58, 6.67, 11.5], [6.99, 2.26, 11.93], [9.66, 1.52, 12.1], [9.66, 9.48, 12.7], [6.99, 8.74, 12.86], [5.61, 4.31, 13.3], [8.33, 6.41, 13.59], [6.64, 0.3, 13.92], [8.2, 3.12, 14.37], [9.3, 0.46, 14.66], [5.48, 7.47, 14.78], [8.1, 9.03, 15.52], [9.71, 5.04, 15.64], [10.81, 2.38, 15.93], [6.94, 5.2, 16.38], [10.68, 10.1, 16.71], [7.97, 1.19, 16.99], [6.61, 7.78, 17.45], [9.4, 7.06, 17.39], [9.41, 4.04, 18.33], [6.59, 3.26, 18.31], [8.03, 9.77, 18.88], [10.71, 0.94, 18.9], [6.84, 5.81, 19.34], [0.06, 8.7, 19.77], [9.47, 6.36, 19.89], [7.96, 2.1, 20.27], [5.55, 3.32, 21.5], [9.43, 10.92, 21.06], [8.79, 8.41, 21.77], [6.75, 10.79, 21.83], [8.38, 4.79, 21.85], [6.08, 6.78, 22.05], [4.25, 5.49, 34.24], [3.82, 3.38, 34.33], [3.83, 3.38, 32.23], [4.24, 5.49, 32.21], [4.25, 5.49, 30.19], [3.83, 3.38, 30.19], [3.82, 3.38, 28.15], [4.25, 5.49, 28.18], [4.24, 5.48, 26.17], [3.84, 3.39, 26.17], [3.84, 3.33, 24.14], [4.25, 5.51, 24.21], [8.43, 4.64, 34.24], [8.0, 2.53, 34.33], [8.01, 2.53, 32.23], [8.42, 4.65, 32.21], [8.42, 4.65, 30.19], [8.01, 2.53, 30.19], [8.02, 2.51, 28.13], [8.43, 4.63, 28.16], [8.44, 4.57, 26.08], [8.01, 2.5, 26.07], [7.96, 2.48, 23.83], [8.41, 4.61, 24.13], [5.92, 2.95, 34.24], [5.49, 0.84, 34.33], [5.5, 0.84, 32.23], [5.92, 2.96, 32.21], [5.92, 2.96, 30.19], [5.5, 0.84, 30.19], [5.52, 0.85, 28.15], [5.93, 2.95, 28.18], [5.95, 2.94, 26.12], [5.54, 0.87, 26.15], [5.41, 0.89, 24.13], [5.87, 2.95, 24.07], [1.74, 3.8, 34.24], [1.31, 1.68, 34.33], [1.32, 1.69, 32.23], [1.74, 3.8, 32.21], [1.74, 3.8, 30.19], [1.32, 1.69, 30.19], [1.29, 1.68, 28.13], [1.73, 3.8, 28.17], [1.71, 3.79, 26.12], [1.29, 1.68, 26.1], [1.42, 1.72, 23.96], [1.8, 3.82, 24.18], [10.1, 2.11, 34.24], [9.67, 10.99, 34.33], [9.68, 10.99, 32.23], [10.09, 2.11, 32.21], [10.1, 2.11, 30.19], [9.68, 10.99, 30.19], [9.68, 0.0, 28.13], [10.09, 2.1, 28.16], [10.09, 2.07, 26.0], [9.67, 0.01, 26.06], [9.61, 10.99, 23.78], [10.12, 2.12, 24.0], [7.59, 0.41, 34.24], [7.16, 9.3, 34.33], [7.17, 9.3, 32.23], [7.59, 0.42, 32.21], [7.59, 0.42, 30.19], [7.17, 9.3, 30.19], [7.2, 9.32, 28.14], [7.6, 0.42, 28.17], [7.63, 0.44, 26.04], [7.2, 9.31, 26.15], [7.13, 9.22, 24.13], [7.54, 0.39, 24.05], [5.09, 9.72, 34.24], [4.66, 7.61, 34.33], [4.66, 7.61, 32.23], [5.08, 9.72, 32.21], [5.08, 9.72, 30.19], [4.66, 7.61, 30.19], [4.65, 7.62, 28.15], [5.08, 9.74, 28.17], [5.09, 9.76, 26.17], [4.64, 7.62, 26.19], [4.64, 7.7, 24.21], [5.1, 9.75, 24.25], [3.41, 1.26, 34.24], [2.99, 10.15, 34.33], [2.99, 10.15, 32.23], [3.41, 1.26, 32.21], [3.41, 1.26, 30.19], [2.99, 10.15, 30.19], [2.96, 10.15, 28.14], [3.4, 1.26, 28.17], [3.35, 1.24, 26.16], [2.97, 10.15, 26.14], [3.08, 10.17, 23.98], [3.43, 1.28, 24.26], [0.91, 10.57, 34.24], [0.48, 8.45, 34.33], [0.48, 8.46, 32.23], [0.9, 10.57, 32.21], [0.9, 10.57, 30.19], [0.48, 8.46, 30.19], [0.47, 8.48, 28.13], [0.89, 10.58, 28.16], [0.87, 10.59, 26.02], [0.48, 8.5, 26.1], [0.48, 8.49, 23.96], [0.91, 10.59, 24.04], [9.26, 8.88, 34.24], [8.84, 6.76, 34.33], [8.84, 6.76, 32.23], [9.26, 8.88, 32.21], [9.26, 8.88, 30.19], [8.84, 6.76, 30.19], [8.85, 6.76, 28.14], [9.27, 8.89, 28.16], [9.28, 8.93, 26.06], [8.84, 6.75, 26.15], [8.79, 6.72, 24.09], [9.23, 8.85, 24.09], [6.76, 7.18, 34.24], [6.33, 5.07, 34.33], [6.34, 5.07, 32.23], [6.75, 7.19, 32.21], [6.75, 7.19, 30.19], [6.33, 5.07, 30.19], [6.35, 5.04, 28.15], [6.76, 7.18, 28.17], [6.78, 7.15, 26.17], [6.34, 5.01, 26.17], [6.29, 4.98, 24.14], [6.7, 7.16, 24.27], [2.58, 8.03, 34.24], [2.15, 5.92, 34.33], [2.16, 5.92, 32.23], [2.57, 8.03, 32.21], [2.57, 8.03, 30.19], [2.16, 5.92, 30.19], [2.14, 5.93, 28.15], [2.56, 8.05, 28.18], [2.54, 8.11, 26.12], [2.15, 5.95, 26.18], [2.23, 6.0, 24.17], [2.62, 8.07, 24.13], [0.07, 6.34, 34.24], [10.51, 4.22, 34.33], [10.51, 4.22, 32.23], [0.07, 6.34, 32.21], [0.07, 6.34, 30.19], [10.51, 4.22, 30.19], [10.5, 4.2, 28.13], [0.06, 6.34, 28.16], [0.05, 6.36, 26.12], [10.51, 4.18, 26.12], [10.56, 4.2, 24.03], [0.08, 6.35, 24.21]], "relaxed_positions_A": [[1.33, 7.86, 6.63], [3.99, 7.13, 6.74], [3.99, 3.97, 7.29], [1.16, 3.21, 7.35], [2.57, 9.92, 7.91], [5.33, 0.92, 8.22], [1.45, 5.74, 8.31], [5.35, 8.62, 8.91], [4.23, 5.94, 9.14], [2.68, 2.0, 9.27], [0.02, 3.49, 10.02], [3.89, 10.56, 10.17], [2.73, 7.89, 10.38], [1.23, 10.7, 10.86], [2.86, 4.6, 11.2], [0.15, 6.67, 11.5], [1.56, 2.26, 11.93], [4.23, 1.52, 12.1], [4.23, 9.48, 12.7], [1.56, 8.74, 12.86], [0.18, 4.31, 13.3], [2.9, 6.41, 13.59], [1.21, 0.3, 13.92], [2.77, 3.12, 14.37], [3.87, 0.46, 14.66], [0.05, 7.47, 14.78], [2.66, 9.03, 15.52], [4.28, 5.04, 15.64], [5.38, 2.38, 15.93], [1.51, 5.2, 16.38], [5.25, 10.1, 16.71], [2.54, 1.19, 16.99], [1.18, 7.77, 17.4], [3.93, 6.99, 17.58], [3.93, 3.95, 18.27], [1.2, 3.21, 18.47], [2.65, 9.78, 18.84], [5.23, 0.91, 19.11], [1.46, 5.83, 19.35], [5.34, 8.64, 19.88], [4.21, 5.9, 20.22], [2.67, 1.84, 20.4], [10.57, 2.5, 21.59], [3.9, 10.48, 21.3], [2.74, 7.88, 21.7], [1.15, 10.59, 21.78], [2.41, 4.34, 21.91], [0.21, 6.24, 22.04], [6.76, 7.86, 6.63], [9.42, 7.13, 6.74], [9.42, 3.97, 7.29], [6.59, 3.21, 7.35], [8.0, 9.92, 7.91], [10.76, 0.92, 8.22], [6.89, 5.74, 8.31], [10.78, 8.62, 8.91], [9.66, 5.94, 9.14], [8.11, 2.0, 9.27], [5.46, 3.49, 10.02], [9.32, 10.56, 10.17], [8.16, 7.89, 10.38], [6.66, 10.7, 10.86], [8.3, 4.6, 11.2], [5.58, 6.67, 11.5], [6.99, 2.26, 11.93], [9.66, 1.52, 12.1], [9.66, 9.48, 12.7], [6.99, 8.74, 12.86], [5.61, 4.31, 13.3], [8.33, 6.41, 13.59], [6.64, 0.3, 13.92], [8.2, 3.12, 14.37], [9.3, 0.46, 14.66], [5.48, 7.47, 14.78], [8.1, 9.03, 15.52], [9.71, 5.04, 15.64], [10.81, 2.38, 15.93], [6.94, 5.2, 16.38], [10.68, 10.1, 16.71], [7.97, 1.19, 16.99], [6.58, 7.79, 17.44], [9.36, 7.07, 17.42], [9.37, 3.99, 18.29], [6.57, 3.27, 18.35], [8.03, 9.8, 18.88], [10.66, 0.91, 18.89], [6.87, 5.83, 19.36], [0.03, 8.73, 19.77], [9.55, 6.27, 19.88], [8.0, 2.06, 20.24], [5.57, 3.32, 21.5], [9.43, 10.89, 21.07], [8.76, 8.35, 21.74], [6.78, 10.84, 21.82], [8.41, 4.79, 21.87], [6.08, 6.75, 22.07], [4.25, 5.48, 34.28], [3.82, 3.37, 34.36], [3.83, 3.37, 32.27], [4.24, 5.48, 32.25], [4.24, 5.48, 30.23], [3.83, 3.37, 30.23], [3.82, 3.36, 28.17], [4.25, 5.48, 28.22], [4.25, 5.47, 26.19], [3.84, 3.38, 26.19], [3.83, 3.32, 24.12], [4.25, 5.52, 24.24], [8.43, 4.64, 34.28], [8.0, 2.52, 34.36], [8.01, 2.52, 32.27], [8.42, 4.64, 32.25], [8.42, 4.64, 30.23], [8.01, 2.52, 30.23], [8.03, 2.49, 28.17], [8.43, 4.62, 28.19], [8.45, 4.55, 26.1], [8.01, 2.49, 26.09], [7.96, 2.47, 23.77], [8.41, 4.59, 24.16], [5.92, 2.94, 34.28], [5.49, 0.83, 34.36], [5.5, 0.83, 32.27], [5.91, 2.95, 32.25], [5.92, 2.95, 30.23], [5.5, 0.83, 30.23], [5.52, 0.85, 28.18], [5.93, 2.93, 28.21], [5.95, 2.9, 26.13], [5.55, 0.85, 26.16], [5.41, 0.86, 24.06], [5.87, 2.93, 24.07], [1.74, 3.79, 34.28], [1.31, 1.68, 34.36], [1.32, 1.68, 32.27], [1.74, 3.79, 32.25], [1.74, 3.79, 30.23], [1.32, 1.68, 30.23], [1.28, 1.67, 28.17], [1.73, 3.79, 28.2], [1.7, 3.78, 26.13], [1.28, 1.67, 26.12], [1.42, 1.7, 23.9], [1.81, 3.82, 24.18], [10.1, 2.1, 34.28], [9.67, 10.98, 34.36], [9.68, 10.98, 32.27], [10.09, 2.1, 32.25], [10.09, 2.1, 30.23], [9.68, 10.98, 30.23], [9.68, 0.0, 28.17], [10.09, 2.09, 28.2], [10.09, 2.04, 25.99], [9.67, -0.0, 26.07], [9.62, 10.98, 23.72], [10.12, 2.1, 23.99], [7.59, 0.4, 34.28], [7.16, 9.29, 34.36], [7.17, 9.29, 32.27], [7.59, 0.41, 32.25], [7.59, 0.41, 30.23], [7.17, 9.29, 30.23], [7.2, 9.31, 28.17], [7.6, 0.41, 28.21], [7.63, 0.43, 26.03], [7.22, 9.32, 26.17], [7.13, 9.22, 24.09], [7.54, 0.38, 24.05], [5.08, 9.71, 34.28], [4.66, 7.6, 34.36], [4.66, 7.6, 32.27], [5.08, 9.72, 32.25], [5.08, 9.72, 30.23], [4.66, 7.6, 30.23], [4.65, 7.61, 28.18], [5.08, 9.73, 28.2], [5.1, 9.78, 26.2], [4.64, 7.6, 26.22], [4.64, 7.72, 24.21], [5.09, 9.72, 24.29], [3.41, 1.25, 34.28], [2.98, 10.14, 34.36], [2.99, 10.14, 32.27], [3.41, 1.25, 32.25], [3.41, 1.25, 30.23], [2.99, 10.14, 30.23], [2.96, 10.15, 28.18], [3.4, 1.25, 28.19], [3.34, 1.23, 26.18], [2.95, 10.15, 26.15], [3.05, 10.2, 23.94], [3.42, 1.28, 24.27], [0.91, 10.56, 34.28], [0.48, 8.44, 34.36], [0.48, 8.45, 32.27], [0.9, 10.56, 32.25], [0.9, 10.56, 30.23], [0.48, 8.45, 30.23], [0.47, 8.48, 28.17], [0.89, 10.57, 28.2], [0.86, 10.59, 26.02], [0.48, 8.49, 26.12], [0.48, 8.47, 23.92], [0.89, 10.57, 24.06], [9.26, 8.87, 34.28], [8.84, 6.75, 34.36], [8.84, 6.75, 32.27], [9.26, 8.87, 32.25], [9.26, 8.87, 30.23], [8.84, 6.75, 30.23], [8.85, 6.75, 28.16], [9.27, 8.88, 28.19], [9.28, 8.93, 26.06], [8.84, 6.74, 26.16], [8.79, 6.72, 24.06], [9.22, 8.84, 24.09], [6.76, 7.17, 34.28], [6.33, 5.06, 34.36], [6.33, 5.06, 32.27], [6.75, 7.18, 32.25], [6.75, 7.18, 30.23], [6.33, 5.06, 30.23], [6.36, 5.03, 28.18], [6.76, 7.17, 28.2], [6.78, 7.14, 26.19], [6.35, 5.01, 26.2], [6.3, 4.96, 24.12], [6.69, 7.16, 24.28], [2.58, 8.02, 34.28], [2.15, 5.91, 34.36], [2.16, 5.91, 32.27], [2.57, 8.02, 32.25], [2.57, 8.02, 30.23], [2.16, 5.91, 30.23], [2.14, 5.92, 28.17], [2.56, 8.04, 28.2], [2.53, 8.12, 26.14], [2.14, 5.92, 26.2], [2.24, 5.99, 24.17], [2.62, 8.06, 24.15], [0.07, 6.33, 34.28], [10.51, 4.21, 34.36], [10.51, 4.21, 32.27], [0.06, 6.33, 32.25], [0.07, 6.33, 30.23], [10.51, 4.22, 30.23], [10.5, 4.18, 28.16], [0.06, 6.33, 28.19], [0.05, 6.36, 26.14], [10.51, 4.17, 26.14], [10.55, 4.18, 24.01], [0.09, 6.34, 24.24]], "largest_force_eV_per_A": 0.05}, "notes_on_the_results": {"warnings": ["The joined cell has rearranged, moving an atom of Zr in Zr₃Si by 1.2 Å, and another search could end elsewhere."]}, "run_times": ["structure search with the learned potential PET-MAD and D3 (252 atoms): 942 s on 16 vCPUs (AMD EPYC).", "r²SCAN+rVV10 relaxation of a slab in our DFT code, 7 runs (96 to 252 atoms): 68 to 1,271 s each on 16 vCPUs (AMD EPYC, Intel Xeon).", "r²SCAN+rVV10 single point of a slab in our DFT code, 3 runs (252 atoms): 318 to 485 s each on 60 vCPUs (Intel Xeon).", "r²SCAN+rVV10 single point of a slab in our DFT code, 4 runs (96 to 156 atoms): 42 to 205 s each on 16 vCPUs (AMD EPYC, Intel Xeon)."]}